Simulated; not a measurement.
{"formula": "NiMn2Fe3(PO4)6", "space_group": "P1", "property": "magnetic ground state among collinear orders", "method": {"name": "r²SCAN+U (U = 2.4 eV on Ni, 1.7 eV on Mn and 2.5 eV on Fe)", "program": "dft", "known_error": "On oxides and halides with a U in our tests, it told rightly whether a magnet has a net moment or is an antiferromagnet in 158 of 184, missed measured ordered moments by 0.3 μB on average, and gave an order to 10 of 11 that really have none. Its competing phases and elements may have used any of our builds. Put on one zero, their energies agreed within 0.13 meV per atom in nine of ten, but about one magnetic run in fifty ended in another state."}, "notes": ["The moments are spins alone, and a site's is that within a sphere whose radius is about 0.4 of its atom's shortest bond.", "A label such as Mn2 counts that element's sites, in the structure's order.", "In our tests on oxides, the gap in r²SCAN with a U missed measured ones by 0.5 eV on average, and was about as often too wide as too narrow.", "With a U, an order of the d orbitals can distort a crystal far more than it really does."], "caution": "Some of these results are doubtful; see the notes after them.", "structure": {"cell": {"a": 8.217, "b": 8.224, "c": 8.528, "alpha": 93.11, "beta": 117.65, "gamma": 117.28}, "sites": [["Ni", "1a", 0, 0, 0], ["Mn", "1a", 0.7022, 0.6315, 0.3414], ["Mn", "1a", 0.7028, 0.1354, 0.8425], ["Fe", "1a", 0.0016, 0.4916, 0.5011], ["Fe", "1a", 0.4063, 0.7756, 0.1889], ["Fe", "1a", 0.4075, 0.2761, 0.6875], ["P", "1a", 0.1812, 0.3801, 0.8803], ["P", "1a", 0.2194, 0.8893, 0.8077], ["P", "1a", 0.493, 0.1924, 0.3777], ["P", "1a", 0.5017, 0.6819, 0.5951], ["P", "1a", 0.9082, 0.5919, 0.093], ["P", "1a", 0.9186, 0.0723, 0.3084], ["O", "1a", 0.0006, 0.2244, 0.9054], ["O", "1a", 0.0408, 0.7388, 0.6074], ["O", "1a", 0.0614, 0.4513, 0.7365], ["O", "1a", 0.0954, 0.9562, 0.8502], ["O", "1a", 0.1316, 0.0961, 0.4509], ["O", "1a", 0.1335, 0.6305, 0.1673], ["O", "1a", 0.2731, 0.6352, 0.5207], ["O", "1a", 0.2757, 0.2963, 0.8125], ["O", "1a", 0.2858, 0.1762, 0.2329], ["O", "1a", 0.3338, 0.8176, 0.9528], ["O", "1a", 0.3724, 0.5333, 0.0757], ["O", "1a", 0.4078, 0.0513, 0.7932], ["O", "1a", 0.516, 0.0328, 0.316], ["O", "1a", 0.5333, 0.5281, 0.6668], ["O", "1a", 0.5356, 0.1958, 0.5749], ["O", "1a", 0.548, 0.6935, 0.436], ["O", "1a", 0.6654, 0.8854, 0.753], ["O", "1a", 0.6806, 0.4006, 0.4104], ["O", "1a", 0.7342, 0.8687, 0.2813], ["O", "1a", 0.7402, 0.3874, 0.932], ["O", "1a", 0.8578, 0.571, 0.2506], ["O", "1a", 0.877, 0.0704, 0.1109], ["O", "1a", 0.8768, 0.746, 0.0262], ["O", "1a", 0.8997, 0.2364, 0.3677]], "relaxed_in": "r²SCAN+U (U = 2.4 eV on Ni, 1.7 eV on Mn and 2.5 eV on Fe)", "starting_structure": "a calculated one from the Alexandria database"}, "values": {"magnetic_order": "ferrimagnetic", "kind_of_order_is_decided_in_this_method": false, "net_moment_μB_per_formula_unit": 14.0, "magnetisation_T": 0.38, "site_moments_μB": {"Ni": 1.32, "Mn2": 3.56, "Mn1": 3.52, "Fe3": 3.95, "Fe1": 3.95, "Fe2": -3.95, "O4": -0.09, "O24": 0.04, "O3": 0.09, "O7": 0.08, "O2": 0.04, "O22": -0.05, "O10": -0.09, "O6": -0.1, "O13": -0.1, "O14": 0.07, "O5": 0.08, "O8": 0.08, "O19": -0.05, "O11": -0.03, "O16": -0.05, "O15": 0.08}, "list_of_orders_from_another_structure_or_filling": [{"order": "parallel spins", "energy_meV_per_magnetic_atom": 0}, {"order": "spins opposed in none of the Mn–Ni pairs at 2.92 Å, none of the Fe–Mn pairs at 2.99 Å, all of the Fe–Fe pairs at 4.24 Å, all of the Fe–Ni pairs at 4.31 Å and all of the Fe–Mn pairs at 4.96 Å (1.6 μB on Ni)", "energy_meV_per_magnetic_atom": 4.4}, {"order": "the ground state's order (spins opposed in none of the Mn–Ni pairs at 2.92 Å, 1/3 of the Fe–Mn pairs at 2.99 Å, none of the Fe–Fe pairs at 4.24 Å, all of the Fe–Ni pairs at 4.31 Å and 1/3 of the Fe–Mn pairs at 4.96 Å)", "energy_meV_per_magnetic_atom": 7.9}, {"order": "Mn and Fe opposed to Ni (spins opposed in all of the Mn–Ni pairs at 2.92 Å, none of the Fe–Mn pairs at 2.99 Å, none of the Fe–Fe pairs at 4.24 Å, all of the Fe–Ni pairs at 4.31 Å and none of the Fe–Mn pairs at 4.96 Å) (1.8 μB on Ni)", "energy_meV_per_magnetic_atom": 21}, {"order": "Fe opposed to Ni and Mn (spins opposed in none of the Mn–Ni pairs at 2.92 Å, all of the Fe–Mn pairs at 2.99 Å, none of the Fe–Fe pairs at 4.24 Å, all of the Fe–Ni pairs at 4.31 Å and all of the Fe–Mn pairs at 4.96 Å)", "energy_meV_per_magnetic_atom": 52}, {"order": "Mn opposed to Ni and Fe (spins opposed in all of the Mn–Ni pairs at 2.92 Å, all of the Fe–Mn pairs at 2.99 Å, none of the Fe–Fe pairs at 4.24 Å, none of the Fe–Ni pairs at 4.31 Å and all of the Fe–Mn pairs at 4.96 Å) (1.9 μB on Ni)", "energy_meV_per_magnetic_atom": 81}]}, "ground_state": {"method": "r²SCAN+U", "program": "dft", "energy_above_hull_meV_per_atom": 80}, "notes_on_the_results": {"notes": ["The lowest orders lie so close that the rougher and the final runs rank them differently, so the kind of order isn't decided.", "By their coarse meshes of k-points, the list's energies can be several meV off.", "The runs in the list of orders had another structure, spin state or filling of the orbitals than the ground state, so their energies don't measure the coupling of its spins.", "The crystal's relaxation began in space group R3 with 36 atoms in the primitive cell, and didn't keep that symmetry.", "Spins are parallel out to 2.96 Å, and opposed in all of the Fe2–Mn1 pairs at 2.98 Å and in none of the Fe1–Fe3 pairs at 4.20 Å.", "This is the lowest state found from 47 collinear starts. The list's distances and energies, per Ni or Mn or Fe atom, are from rougher runs with fewer k-points, on the structure to which parallel spins first relaxed. With the two compared states relaxed and with the full k-points, this state lies 1.9 meV per Ni or Mn or Fe atom below parallel spins. The list leaves out further states, from +9.5 up.", "Parallel spins gain 51 meV per Ni or Mn or Fe atom by a distortion that changes the crystal's symmetry, to which an opposed order led, and the comparison allows for that.", "The electrons with a U may settle in several states, and this is the lowest that a search found in this cell. The orbitals with a U have less symmetry than the starting structure, and the atoms were free to follow."]}}